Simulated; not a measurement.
{"formula": "LiYbBi", "space_group": "P6_3mc", "property": "relaxed structure and formation energy", "method": {"name": "r²SCAN+rVV10", "program": "dft", "known_error": "On compounds with a large volume per atom in our tests, it missed measured formation enthalpies by 0.06 eV per atom and volumes by 1.7% on average. Its competing phases and elements may have used any of our builds. Put on one zero, their energies agreed within 0.13 meV per atom in nine of ten, but about one magnetic run in fifty ended in another state."}, "notes": ["A learned potential took the relaxation's first steps, and DFT finished it. No distortion of lower symmetry was looked for, except any that an order of spins or orbitals brings, so the crystal may be unstable against one.", "The hull is built from a list of measured and predicted phases of these elements, in the same method. Most of those were relaxed by a learned potential and then loosely by DFT, which in a few left the potential's cell as it was.", "Without spin–orbit coupling, which lowers free atoms of Tl, Pb, Bi and Po, the cohesive energy is too high.", "A label such as Li1 counts that element's sites, in the structure's order.", "The formation energy is relative to bcc Li, fcc Yb and rhombohedral Bi.", "A real form can lie above another if it is made at high pressure or temperature. DFT can also misrank two forms, as r²SCAN puts rutile above anatase, and hcp Co above bcc.", "r²SCAN binds trivalent Yb too weakly, by about 0.6 eV for each Yb atom beyond its usual error, and divalent YbCl₂ by 0.4, in our tests against measurement."], "caution": "Some of these results are doubtful; see the notes after them.", "structure": {"cell": {"a": 9.509, "c": 7.526}, "sites": [["Li", "2b", "1/3", "2/3", 0], ["Li", "6c", 0.1667, 0.8333, 0.349], ["Yb", "2a", 0, 0, 0.1502], ["Yb", "6c", 0.4841, 0.5159, 0.6609], ["Bi", "2b", "1/3", "2/3", 0.3926], ["Bi", "6c", 0.1667, 0.8333, 0.9259]], "relaxed_in": "r²SCAN+rVV10", "before_relaxation": {"source": "a calculated one from the Materials Project", "space_group": "P6_3mc", "cell": {"a": 9.644, "c": 7.711}, "sites": [["Li", "2b", "1/3", "2/3", 0], ["Li", "6c", 0.1665, 0.8335, 0.3471], ["Yb", "2a", 0, 0, 0.1525], ["Yb", "6c", 0.483, 0.517, 0.6626], ["Bi", "2b", "1/3", "2/3", 0.3901], ["Bi", "6c", 0.1665, 0.8335, 0.9331]]}}, "values": {"formation_energy_eV_per_atom": -0.886, "energy_above_hull_meV_per_atom": 9, "cohesive_energy_eV_per_atom": 3.02, "band_gap_eV": 0.0, "states_at_fermi_level_per_eV_per_atom": 0.23, "unenhanced_sommerfeld_coefficient_mJ_per_K2_per_mol_of_atoms": 0.53, "density_g_per_cm3": 8.77, "volume_Å3_per_atom": 24.55, "magnetic_order": "none", "formation_energy_with_spin_orbit_eV_per_atom": -0.842, "band_gap_with_spin_orbit_eV": 0.0, "states_at_fermi_level_with_spin_orbit_per_eV_per_atom": null, "dimensions_of_bonding": 3, "is_polar": true, "nearest_neighbours_Å": {"Li–Bi": 2.76, "Li–Yb": 3.13, "Yb–Bi": 3.2}, "neighbours": {"Li1": "4 Bi (3 at 2.80 and 1 at 2.95 Å) and 6 Yb (3 at 3.24 and 3 at 3.56 Å)", "Li2": "4 Bi (1 at 2.76, 2 at 2.81 and 1 at 3.18 Å) and 6 Yb at 3.13 to 3.56 Å", "Yb1": "6 Li (3 at 3.13 and 3 at 3.56 Å), 6 Bi (3 at 3.22 and 3 at 3.44 Å) and 2 Yb at 3.76 Å", "Yb2": "6 Bi at 3.20 to 3.48 Å, 6 Li at 3.21 to 3.56 Å and 2 Yb at 3.80 Å", "Bi1": "4 Li (3 at 2.76 and 1 at 2.95 Å) and 6 Yb (3 at 3.20 and 3 at 3.48 Å)", "Bi2": "4 Li (1 at 2.80, 2 at 2.81 and 1 at 3.18 Å) and 6 Yb at 3.22 to 3.44 Å"}, "shortest_distances_of_other_pairs_Å": {"Li–Li": 3.8}, "lowest_mixture_of_other_formulas": [{"formula": "Li3Bi", "space_group": "Fm-3m", "share_of_atoms": 0.444, "formation_energy_eV_per_atom": -0.62, "structure_is_from": "the Materials Project"}, {"formula": "Yb5Bi3", "space_group": "Pnma", "share_of_atoms": 0.296, "formation_energy_eV_per_atom": -0.952, "structure_is_from": "the Materials Project"}, {"formula": "Yb4Bi3", "space_group": "I-43d", "share_of_atoms": 0.259, "formation_energy_eV_per_atom": -1.065, "structure_is_from": "the Materials Project"}], "energy_above_that_mixture_meV_per_atom": -52}, "notes_on_the_results": {"notes": ["The values with spin–orbit coupling rest on a further run, with no atom moved. All the others leave it out. In our tests on four compounds of Pb, formation energies lay 0.12 eV per atom below measured enthalpies on average without the coupling, and 0.03 below with it. The states vary steeply with energy near the Fermi level, so their average can be far from the density at that level itself.", "The states at the Fermi level are averaged over about 0.1 eV. Its bands overlap so little that this average may be what gives it most of them, so they and the Sommerfeld coefficient are only rough.", "The crystal lies 9 meV per atom above another structure of this formula, one from the Materials Project in space group Pnma. That structure has a formation energy of −0.895 eV per atom and 24.7 Å³ per atom, and is listed with 12 atoms in its primitive cell. On its own mesh of k-points, that structure's gap is zero in r²SCAN+rVV10. The Materials Project or the COD lists a sample in that space group.", "The relaxed crystal is itself among the listed phases, one from the Materials Project, and the Materials Project or the COD lists a sample in its space group.", "No lower state came from starting with parallel spins.", "It has no gap, as the valence and conduction bands overlap, by at least 0.07 eV. r²SCAN puts ytterbium's filled 4f states too high, which often closes a gap. In that functional the crystal's electrons nearly fill whole bands, so the real one may well be a semiconductor.", "With spin–orbit coupling it has no gap, as the valence and conduction bands overlap by at least 0.02 eV. Without it there is none, as they overlap by at least 0.07 eV. The two overlaps come from different k-points, so a change in them needn't all be the coupling's."]}, "run_times": {"relaxation_and_ground_state": ["r²SCAN+rVV10 single point, 5 runs (24 atoms): from 10 s (80 k-points, light settings) to 29 s (189 k-points) on 16 vCPUs, summing to 1.7 min.", "r²SCAN+rVV10 relaxation (24 atoms, 80 k-points, 6 steps): 26 s on 16 vCPUs (AMD EPYC).", "r²SCAN+rVV10 single point with band energies, 4 runs (24 atoms, 96 k-points): from 38 s (bands at 44 k-points) to 87 s (bands at 151 k-points) on 16 vCPUs (AMD EPYC), summing to 3.8 min.", "r²SCAN+rVV10 single point with density of states (24 atoms, 36 k-points, 288-point k-mesh for the density of states): 52 s on 16 vCPUs (AMD EPYC).", "r²SCAN+rVV10+SOC single point with density of states (24 atoms, 36 k-points, 288-point k-mesh for the density of states): 85 s on 16 vCPUs (AMD EPYC).", "r²SCAN+rVV10+SOC single point with band energies (24 atoms, 36 k-points, bands at 12 k-points): 75 s on 16 vCPUs (AMD EPYC).", "Together these used 2.5 vCPU-hours."]}}